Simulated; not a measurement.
{"material": "SnSe₂ on BiTeCl", "family": "stacked monolayers of unlike semiconductors", "design": {"first": "BiTeCl", "second": "SnSe2"}, "what": "The band offsets of one monolayer on another. The barrier for an electron is the second sheet's conduction edge less the first's, and for a hole the first's valence edge less the second's. Where a sheet's two faces are of different elements, the one named last faces the other sheet. A polar sheet's free structure may be given either way up. No sheet's stability was tested. Structures are Cartesian, in Å.", "method": "The programs are VASP 6.6.1 (our patched build r9) and our DFT code, both without spin polarisation. Each free sheet is relaxed in r²SCAN+rVV10 in VASP, within its structure type, after a rough relaxation in PBEsol. Its band edges against the vacuum are from HSE06 in VASP, plus a shift by spin–orbit coupling. Its r²SCAN edges, which are given for comparison, are also VASP's, without the coupling. For BiTeCl, the spin–orbit shift is the difference between HSE06's bands with and without the coupling, in our DFT code. That sheet's bands are then interpolated onto a finer k-mesh, with the help of r²SCAN's bands with the coupling, also from our DFT code. The rise in the vacuum level across BiTeCl is from HSE06 in VASP, plus what the coupling adds to it in our DFT code's HSE06. For SnSe₂, the spin–orbit shift is from r²SCAN in VASP. A slightly strained common cell gives the spacing, the binding and the dipole that joining makes, which is added to the offsets. The stack is relaxed in r²SCAN+rVV10 in VASP, with no dipole correction. Its binding and dipole are from single points in r²SCAN+rVV10 in our DFT code, with a dipole correction and without spin–orbit coupling. The common cell stands for a twisted or incommensurate stack, on which the spacing and binding depend. The sheets' mixing of states and screening of each other are left out, as are excitons, and an alloy is one ordered cell. The check against measurements used only VASP, with spin–orbit shifts from r²SCAN, so the steps in our DFT code are untested against measurement.", "check_against_measurements": {"summary": "No barrier for electrons was scored against a measurement in this family. Five between dichalcogenides of Mo, W or Pt were missed by 0.07 eV on average (Baranowski 2017, Li 2021, Catanzaro 2023, Zhao 2024, Zhang 2025). The one that was found for another sheet, from MoS₂ into BN, is converted from two measurements for holes that disagree (Xing 2020, Huberich 2026), and the calculation is 1.3 eV under their mean. The barrier for holes failed its check, mostly through doubtful measurements that it missed by up to 2.8 eV, as from WSe₂ into SnS₂ (Zribi 2019). It was 0.4 to 0.5 eV too small into BN from three dichalcogenides (Ulstrup 2019, Sushko 2020, Magorrian 2022), and 0.4 too large from MoSe₂ into PbI₂ (Xiao 2020). From WS₂ into GaS it is 0.97 eV, against 0.58 for stoichiometric GaS and 0.92 for a sulphur-poor film (Lu 2021). The least change below is a guess from those misses. No binding energy was checked.", "properties": {"barrier for electrons": {"bar": "unchecked", "least_change_taken_as_resolved": "0.6 eV"}}, "failed": {"barrier for holes": "an error in a change of 1.12 eV, against a bar of 0.35 and 1.07 for predicting no change, mostly through three doubtful measurements among nine"}}, "first": {"name": "BiTeCl", "formula": "BiTeCl", "structure_type": "octahedra, like CdI₂", "edges_against_the_facing_vacuum_eV": {"r2SCAN": {"valence": -7.133, "conduction": -4.96}, "HSE06": {"valence": -7.416, "conduction": -4.944}, "HSE06_with_spin_orbit_shift": {"valence": -7.183, "conduction": -5.846}}, "edges_in_this_cell's_zone": ["Γ", "Γ"], "gap_eV": 1.337, "least_direct_gap_eV": 1.337, "vacuum_rise_from_far_to_facing_side_eV": 1.3, "before_relaxing": {"symbols": ["Cl", "Bi", "Te"], "cell": [[3.7752, 0.0, 0.0], [-1.8876, 3.269419, 0.0], [0.0, 0.0, 17.550974]], "positions": [[0.0, 2.179613, 7.0], [0.0, 0.0, 8.489593], [1.8876, 1.089806, 10.550974]]}, "relaxed": {"symbols": ["Cl", "Bi", "Te"], "cell": [[4.247868, 0.0, 0.0], [-2.123934, 3.678762, 0.0], [0.0, 0.0, 17.38931]], "positions": [[-0.0, 2.452508, 7.0], [-0.0, 0.0, 8.623537], [2.123934, 1.226254, 10.38931]]}}, "second": {"name": "SnSe2", "formula": "SnSe2", "structure_type": "octahedra, like CdI₂", "edges_against_the_facing_vacuum_eV": {"r2SCAN": {"valence": -6.34, "conduction": -5.214}, "HSE06": {"valence": -6.574, "conduction": -5.08}, "HSE06_with_spin_orbit_shift": {"valence": -6.52, "conduction": -5.068}}, "edges_in_this_cell's_zone": ["Γ", "M"], "gap_eV": 1.452, "least_direct_gap_eV": 1.83, "vacuum_rise_from_far_to_facing_side_eV": -0.0, "before_relaxing": {"symbols": ["Se", "Sn", "Se"], "cell": [[3.7037, 0.0, 0.0], [-1.85185, 3.207498, 0.0], [0.0, 0.0, 16.922763]], "positions": [[-0.0, 2.138332, 7.0], [0.0, 0.0, 8.461381], [1.85185, 1.069166, 9.922763]]}, "relaxed": {"symbols": ["Se", "Sn", "Se"], "cell": [[3.819432, 0.0, 0.0], [-1.909716, 3.307725, 0.0], [0.0, 0.0, 17.158352]], "positions": [[-0.0, 2.20515, 7.0], [-0.0, 0.0, 8.579176], [1.909716, 1.102575, 10.158352]]}}, "alignment": "type II, with electrons in BiTeCl and holes in SnSe₂, 0.66 eV apart", "barriers_from_first_into_second_eV": {"electron": 0.789, "hole": -0.674}, "stack": {"principal_strains": [[0.0098, 0.0098], [-0.0095, -0.0095]], "spacing_A": 3.405, "rigid_binding_meV_per_A2": 9.95, "rise_of_second_sheet_by_the_dipole_eV": 0.011, "before_relaxing": {"symbols": ["Cl", "Bi", "Te", "Cl", "Bi", "Te", "Cl", "Bi", "Te", "Cl", "Bi", "Te", "Cl", "Bi", "Te", "Cl", "Bi", "Te", "Cl", "Bi", "Te", "Se", "Sn", "Se", "Se", "Sn", "Se", "Se", "Sn", "Se", "Se", "Sn", "Se", "Se", "Sn", "Se", "Se", "Sn", "Se", "Se", "Sn", "Se", "Se", "Sn", "Se", "Se", "Sn", "Se"], "cell": [[11.34908, 0.0, 0.0], [5.67454, 9.828591, 0.0], [0.0, 0.0, 23.823662]], "positions": [[11.34908, 6.552394, 10.38931], [13.781026, 7.020422, 8.765773], [12.159729, 8.892535, 7.0], [8.106486, 3.744225, 10.38931], [10.538432, 4.212253, 8.765773], [8.917135, 6.084366, 7.0], [4.863892, 0.936056, 10.38931], [7.295837, 1.404084, 8.765773], [5.67454, 3.276197, 7.0], [7.295838, 7.956479, 10.38931], [9.727783, 8.424507, 8.765773], [2.431946, 0.468028, 7.0], [4.053243, 5.14831, 10.38931], [6.485189, 5.616338, 8.765773], [4.863892, 7.488451, 7.0], [12.159729, 2.340141, 10.38931], [3.242594, 2.808169, 8.765773], [12.970378, 4.680282, 7.0], [14.591675, 9.360563, 10.38931], [0.0, 0.0, 8.765773], [9.727783, 1.872113, 7.0], [5.98454, 5.630329, 16.823662], [4.093027, 6.722394, 15.244486], [4.093027, 4.538263, 13.66531], [9.767567, 5.630329, 16.823662], [7.876054, 6.722394, 15.244486], [7.876054, 4.538263, 13.66531], [13.550594, 5.630329, 16.823662], [11.65908, 6.722394, 15.244486], [11.65908, 4.538263, 13.66531], [4.093027, 2.354131, 16.823662], [2.201513, 3.446197, 15.244486], [2.201513, 1.262066, 13.66531], [7.876054, 2.354131, 16.823662], [5.98454, 3.446197, 15.244486], [5.98454, 1.262066, 13.66531], [11.65908, 2.354131, 16.823662], [9.767567, 3.446197, 15.244486], [9.767567, 1.262066, 13.66531], [7.876054, 8.906526, 16.823662], [0.31, 0.17, 15.244486], [5.98454, 7.81446, 13.66531], [11.659081, 8.906526, 16.823662], [4.093027, 0.17, 15.244486], [9.767567, 7.81446, 13.66531], [15.442107, 8.906526, 16.823662], [7.876053, 0.17, 15.244486], [13.550594, 7.81446, 13.66531]]}, "relaxed": {"symbols": ["Cl", "Bi", "Te", "Cl", "Bi", "Te", "Cl", "Bi", "Te", "Cl", "Bi", "Te", "Cl", "Bi", "Te", "Cl", "Bi", "Te", "Cl", "Bi", "Te", "Se", "Sn", "Se", "Se", "Sn", "Se", "Se", "Sn", "Se", "Se", "Sn", "Se", "Se", "Sn", "Se", "Se", "Sn", "Se", "Se", "Sn", "Se", "Se", "Sn", "Se", "Se", "Sn", "Se"], "cell": [[11.34908, 0.0, 0.0], [5.67454, 9.828591, 0.0], [0.0, 0.0, 23.938559]], "positions": [[11.352168, 6.553675, 10.359313], [13.778655, 7.022524, 8.751305], [12.158771, 8.891702, 7.0], [8.112793, 3.725304, 10.328395], [10.541034, 4.211823, 8.751781], [8.918977, 6.083467, 7.001773], [4.847057, 0.931446, 10.33969], [7.298006, 1.400897, 8.748568], [5.674108, 3.275491, 7.004808], [7.310174, 7.957577, 10.345653], [9.728029, 8.423598, 8.753728], [2.430574, 0.468041, 7.003224], [4.052684, 5.165498, 10.320626], [6.48644, 5.619177, 8.743687], [4.865275, 7.490083, 7.003342], [12.154576, 2.343659, 10.354758], [3.239242, 2.804924, 8.747362], [12.969796, 4.681296, 7.002263], [14.593347, 9.360581, 10.35405], [-0.000592, 0.001003, 8.752116], [9.728498, 1.870172, 7.003874], [5.982377, 5.633151, 16.938559], [4.092512, 6.723783, 15.343476], [4.094358, 4.525723, 13.764849], [9.771672, 5.631273, 16.929338], [7.875503, 6.724223, 15.341775], [7.871088, 4.551897, 13.760442], [13.547565, 5.631355, 16.930497], [11.659645, 6.722547, 15.331474], [11.659461, 4.535406, 13.741438], [4.09019, 2.347045, 16.935373], [2.201161, 3.444512, 15.341232], [2.20806, 1.256255, 13.743255], [7.879984, 2.354614, 16.934601], [5.986117, 3.446733, 15.35249], [5.999696, 1.267781, 13.752779], [11.659803, 2.351903, 16.929832], [9.769337, 3.447076, 15.33829], [9.770086, 1.268947, 13.741869], [7.872637, 8.904524, 16.929254], [0.310045, 0.170921, 15.335685], [5.97051, 7.812949, 13.750313], [11.656942, 8.904693, 16.926381], [4.093475, 0.170119, 15.33581], [9.763872, 7.81879, 13.741044], [15.437491, 8.911019, 16.930294], [7.877678, 0.171269, 15.336318], [13.548778, 7.808566, 13.742333]]}}, "run_times": ["HSE06 bands of a free sheet in our DFT code, on 12×12 k-points (3 atoms): 20 s on 16 vCPUs (Intel Xeon).", "HSE06 bands of a free sheet with spin–orbit coupling in our DFT code, on 12×12 k-points (3 atoms): 348 s on 16 vCPUs (Intel Xeon).", "r²SCAN bands of a free sheet with spin–orbit coupling in our DFT code, on 24×24 k-points (3 atoms): 67 s on 16 vCPUs (AMD EPYC).", "single point in r²SCAN+rVV10, in our DFT code, 3 runs (21 to 48 atoms): 37 to 70 s each on 8 vCPUs (Intel Xeon)."]}